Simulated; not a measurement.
{"formula": "ZnSe", "space_group": "F-43m", "property": "the optical frequencies, with the atoms that move in each", "method": {"name": "lattice dynamics at Γ, starting from the crystal as relaxed in vdW-DF3-opt2", "program": "VASP 6.6.1", "run_in": "vdW-DF3-opt2", "as_run": ["VASP calculated the vibrations at Γ from displacements in vdW-DF3-opt2, for the relaxed crystal."], "in_general": "The harmonic frequencies at the zone centre of the primitive cell are calculated in the ground state's own method and magnetic order, for a metal or an insulator. They leave out the longitudinal shift, anharmonicity and the rest of the zone, so they can't show that a crystal is stable. Against 15 or more crystals' measurements, r²SCAN's and HSE06's highest frequency was typically 2 or 3% off, more if soft. Our DFT code gives the force constants, or VASP the forces on displaced atoms, from which our own scripts take them. The scripts impose the crystal's symmetry and the acoustic sum rule, and find the modes."}, "notes": ["VASP calculated the vibrations at Γ from displacements in vdW-DF3-opt2, for the relaxed crystal."], "structure": {"cell": {"a": 5.688}, "sites": [["Zn", "4a", 0, 0, 0], ["Se", "4c", 0.25, 0.25, 0.25]], "relaxed_in": "vdW-DF3-opt2", "starting_structure": "a measured one from the Crystallography Open Database"}, "values": {"lowest_optical_vibration_at_Γ_in_cm⁻¹": 202, "highest_vibration_at_Γ_without_the_longitudinal_shift_in_cm⁻¹": 202}, "notes_on_the_results": {"notes": ["Optical vibrations at Γ in cm⁻¹: 202 (×3). Its kinetic energy is 55% Zn and 45% Se. In a polar crystal these are the transverse frequencies.", "Each element's frequency in cm⁻¹, if one of its atoms moved in every primitive cell, all in step, with the other atoms held, as a root mean square over sites and directions: Zn 150 and Se 136. The root mean square of all the frequencies at Γ, with the three acoustic ones as zero, is 143 cm⁻¹."]}, "run_times": {"this_calculation": ["VASP, vdW-DF3-opt2 forces in one displaced cell for Γ phonons, 2 runs (2 atoms, 8×8×8 k-mesh): 23 to 25 s each on 16 vCPUs (AMD EPYC)."]}}